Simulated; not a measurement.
{"formula": "CuGaTeSe", "space_group": "I2_12_12_1", "property": "lattice thermal conductivity", "of": {"temperature_K": 300}, "method": {"name": "the phonons' Boltzmann equation with three-phonon, four-phonon and isotope scattering, and wave-like tunnelling between branches, on forces from r²SCAN+rVV10", "program": "The DFT code, phono3py 4.13 and FourPhonon 1.3, with our own scripts for the force constants", "known_error": "In our test of r²SCAN near 300 K on 44 crystals that are bonded in three dimensions, it lay typically 13% above single crystals' measured values and 50% above polycrystals', and one in ten was off by a factor of 2."}, "notes": ["Te and Se are ordered here on sites with like surroundings, over which a real sample may mix them at random. The conductivity is the ordered model's. Scattering by disorder is left out, so the disordered alloy's may be several times lower, above all where it mixes unlike masses.", "The conductivity is a mean over directions, for the perfect lattice as it is at 0 K, whether or not that survives to this temperature.", "The force constants were fitted to the forces in 178 randomly displaced supercells, with Born charges found by perturbation theory with r²SCAN.", "The strongest bonds set the cubic forces' share, which says little of a loosely held atom.", "The carriers' medians are weighted by the heat that each mode carries, and that of the free path needn't be the product of the other two. These medians follow whichever modes still carry the heat, so more scattering can raise them.", "Branches are counted from the lowest at each wavevector.", "The phonons' mesh has 1,210 wavevectors, and a listed mode's share of the heat is that of all its equivalent wavevectors together. The modes nearest Γ also stand for the longer waves that the mesh misses, so their shares, and those of the lowest frequencies, depend on the mesh.", "Tunnelling between branches is in the conductivity, and is left out of the shares of the heat and of the medians.", "Wavevectors q are in the reciprocal axes of the conventional cell.", "The values leave out spin–orbit coupling.", "The remaining notes are on the crystal's structure and ground state.", "r²SCAN+rVV10 puts Cu's and Ag's filled d levels too high, so such a compound's gap is typically 0.6 to 1.1 eV too narrow, and can close.", "With spin–orbit coupling a gap in r²SCAN+rVV10 is usually too narrow, so it needn't be nearer the real one than the gap without."], "values": {"conductivity_W_per_m_K": 7.8, "conductivity_by_axis_W_per_m_K": {"a": 7.5, "b": 7.8, "c": 8.0}, "isotopically_pure_conductivity_W_per_m_K": 7.9, "conductivity_in_100_nm_grains_W_per_m_K": 3.5, "conductivity_by_axis_within_one_100_nm_grain_W_per_m_K": {"a": 3.5, "b": 3.6, "c": 3.2}, "frequency_below_which_heat_is_carried_in_100_nm_grains_cm-1": {"50%": 47, "90%": 95}, "percent_of_heat_by_the_lowest_three_branches_in_100_nm_grains": 66, "lattice_thermal_diffusivity_mm2_per_s": 4.7, "isochoric_heat_capacity_MJ_per_m3_K": 1.64, "heat_carriers": {"median_free_path_nm": 170, "median_speed_km_per_s": 2.1, "median_lifetime_ps": 75, "percent_of_heat_capacity_that_carries_half_the_heat": 0.64}, "frequency_below_which_heat_is_carried_cm-1": {"50%": 33, "90%": 73}, "percent_of_heat_by_frequency_cm-1": {"0 to 20": 18, "20 to 30": 25, "30 to 40": 20, "40 to 50": 15, "50 to 60": 7, "60 to 70": 4, "70 to 80": 4, "80 to 90": 2, "90 to 100": 1, "over 100": 4}, "percent_of_heat_by_branch": {"1": 32, "2": 29, "3": 23, "4": 1, "5": 3, "6": 3, "7 to 24": 10}, "modes_that_carry_the_most_heat": [{"branch": 3, "at": "q = (0, 0, 1/5)", "equivalent_wavevectors": 2, "frequency_cm-1": 22, "speed_km_per_s": 3.9, "lifetime_ps": 250, "percent_of_heat": 3.5}, {"branch": 3, "at": "q = (0, 1/11, 1/5)", "equivalent_wavevectors": 4, "frequency_cm-1": 33, "speed_km_per_s": 4.1, "lifetime_ps": 100, "percent_of_heat": 2.5}, {"branch": 3, "at": "q = (1/11, 0, 1/5)", "equivalent_wavevectors": 4, "frequency_cm-1": 33, "speed_km_per_s": 4.0, "lifetime_ps": 100, "percent_of_heat": 2.5}, {"branch": 3, "at": "q = (1/11, 0, 0)", "equivalent_wavevectors": 2, "frequency_cm-1": 21, "speed_km_per_s": 3.9, "lifetime_ps": 190, "percent_of_heat": 2.4}, {"branch": 2, "at": "q = (1/11, 1/11, 1/5)", "equivalent_wavevectors": 8, "frequency_cm-1": 19, "speed_km_per_s": 1.9, "lifetime_ps": 220, "percent_of_heat": 2.1}, {"branch": 3, "at": "q = (1/11, 1/11, 0)", "equivalent_wavevectors": 4, "frequency_cm-1": 32, "speed_km_per_s": 4.1, "lifetime_ps": 85, "percent_of_heat": 2.1}, {"branch": 3, "at": "q = (0, 1/11, 0)", "equivalent_wavevectors": 2, "frequency_cm-1": 20, "speed_km_per_s": 3.9, "lifetime_ps": 170, "percent_of_heat": 2.0}, {"branch": 3, "at": "q = (1/11, 1/11, 1/5)", "equivalent_wavevectors": 8, "frequency_cm-1": 42, "speed_km_per_s": 4.2, "lifetime_ps": 41, "percent_of_heat": 1.9}], "heat_capacity_weighted_anharmonic_linewidth_percent_of_frequency": 1.6, "cubic_forces_at_classical_thermal_displacements_percent_of_harmonic": 21, "four_phonon_percent_of_heat_carrying_phonons_scattering": 14, "tunnelling_percent_of_conductivity": 1}, "structure": {"cell": {"a": 5.789, "b": 5.816, "c": 11.484}, "sites": [["Cu", "4c", 0, 0.25, 0.1121], ["Ga", "4c", 0, 0.25, 0.6184], ["Te", "4a", 0.7656, 0, 0.25], ["Se", "4b", 0.25, 0.0001, 0]], "relaxed_in": "r²SCAN+rVV10", "starting_structure": "a calculated one from the Materials Project"}, "ground_state": {"method": "r²SCAN+rVV10", "program": "dft", "energy_above_hull_meV_per_atom": 24, "magnetic_order": "none"}, "notes_on_the_results": {"notes": ["The conductivity would be 17% higher without four-phonon scattering, and 1% lower in the relaxation-time approximation.", "Our own correction for the longest sound waves, which phono3py's mesh samples poorly, gives 14% of the conductivity.", "The grains' walls are taken to scatter every phonon. The conductivity in grains includes 0.11 W/(m K) of tunnelling, which was calculated again with the walls' scattering added to the modes' widths. The values by axis within one grain include tunnelling.", "By the fitted force constants, the lowest optical mode at Γ is 57 cm⁻¹, with 42% of its kinetic energy on Cu, 28% on Te, 19% on Se and 12% on Ga; and the lowest mode of the waves that double the cell, at q = (1/2, 1/2, 0), is 44 cm⁻¹, with 60% of its kinetic energy on Te, 24% on Cu and 14% on Ga. A mode can be low because its atoms are heavy, so these shares needn't show which atom is held most loosely.", "A separate calculation of its harmonic spectrum, by frozen waves, found no imaginary mode at its own wavevectors."]}, "run_times": {"this_property": ["Drawing of randomly displaced supercells: 1 s on 4 vCPUs (AMD EPYC).", "r²SCAN+rVV10 single point, 144 runs: from 8 s (32 atoms, 12 k-points) to 26 s (40 atoms, 16 k-points) on 16 vCPUs (AMD EPYC), summing to 36 min.", "r²SCAN+rVV10 single point, 38 runs (24 atoms): from 22 s (9 k-points) to 32 s (12 k-points) on 4 vCPUs (AMD EPYC), summing to 18 min.", "r²SCAN DFPT permittivity and Born charges with their ground state (8 atoms, 200 k-points, further k-points of its own for the field's response): 2.3 min on 16 vCPUs (AMD EPYC).", "phono3py and FourPhonon, phonon Boltzmann transport with three-phonon scattering and randomly sampled four-phonon processes, after a fit of force constants to given forces (8 atoms, 1,210 three-phonon q-points): 3.4 min on 16 vCPUs (Intel Xeon).", "Together these used 12 vCPU-hours."]}}